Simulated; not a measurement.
{"formula": "KCuZrF7", "space_group": "Cmcm", "property": "magnetic ground state among collinear orders", "method": {"name": "r²SCAN+U (U = 3 eV on Cu)", "program": "dft", "known_error": "It can choose the wrong order, or give one to a crystal that really has none, and on three antiferromagnets of divalent Cu in our tests, r²SCAN with a U made the strongest coupling 1.3 to 1.9 times the measured one. Its competing phases and elements may have used any of our builds. Put on one zero, their energies agreed within 0.13 meV per atom in nine of ten, but about one magnetic run in fifty ended in another state."}, "notes": ["The moments are spins alone, and a site's is that within a sphere whose radius is about 0.4 of its atom's shortest bond.", "A label such as F3 counts that element's sites, in the structure's order.", "In our tests on five chlorides and bromides, the gap in r²SCAN with a U was up to 1.5 eV too narrow. We have tested no fluoride, whose gap may be several eV too narrow."], "caution": "Some of these results are doubtful; see the notes after them.", "structure": {"cell": {"a": 8.272, "b": 12.761, "c": 10.089}, "sites": [["K", "8g", 0.2378, 0.0995, 0.25], ["Cu", "8f", 0, 0.1346, 0.5709], ["Zr", "8f", 0, 0.3658, 0.069], ["F", "4a", 0, 0, 0], ["F", "4c", 0, 0.9212, 0.25], ["F", "8f", 0, 0.2058, 0.1116], ["F", "8f", 0, 0.2776, 0.6147], ["F", "8f", 0, 0.4744, 0.6133], ["F", "8g", 0.1415, 0.365, 0.25], ["F", "16h", 0.2333, 0.373, 0.0136]], "relaxed_in": "r²SCAN+U (U = 3 eV on Cu)", "starting_structure": "a measured one from the Crystallography Open Database"}, "values": {"magnetic_order": "antiferromagnetic", "kind_of_order_is_decided_in_this_method": true, "net_moment_μB_per_formula_unit": 0.0, "site_moments_μB": {"Cu": [0.8, -0.8], "F3": [0.03, -0.03], "F4": [0.05, -0.05]}, "list_of_orders": [{"order": "spins opposed in all of the Cu–Cu pairs at 3.61 Å, all at 3.73 Å and half at 5.27 Å", "energy_meV_per_magnetic_atom": -27}, {"order": "spins opposed in all of the Cu–Cu pairs at 3.61 Å, all at 3.73 Å and none at 5.27 Å", "energy_meV_per_magnetic_atom": -27}, {"order": "the ground state's order (spins opposed in all of the Cu–Cu pairs at 3.61 Å, all at 3.73 Å and all at 5.27 Å)", "energy_meV_per_magnetic_atom": -27}, {"order": "spins opposed in none of the Cu–Cu pairs at 3.61 Å, all at 3.73 Å and half at 5.27 Å", "energy_meV_per_magnetic_atom": -22}, {"order": "parallel spins", "energy_meV_per_magnetic_atom": 0}]}, "ground_state": {"method": "r²SCAN+U", "program": "dft", "energy_above_hull_meV_per_atom": 4}, "notes_on_the_results": {"notes": ["By their coarse meshes of k-points, the list's energies can be several meV off.", "Spins are opposed in all of the Cu–Cu pairs at 3.61 Å and in all at 3.72 Å. The spins form alternating (001) layers, 1.4 to 3.6 Å apart. The pairs that F bridges at over 140° are Cu–F–Cu at 3.72 Å (180°), all opposed.", "This is the lowest state found from 14 collinear starts. The list's distances and energies, per Cu, are from rougher runs with fewer k-points, on the structure relaxed from parallel spins. With the two compared states relaxed and with the full k-points, this state lies 28 meV per Cu below parallel spins. The list leaves out further states, from −22 up.", "The electrons with a U may settle in several states, and this is the lowest that a search found in this cell."]}}